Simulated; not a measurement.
{"material": "amorphous Ta₀.₉Al₀.₁O₂.₀₆N₀.₂₃ on GaN", "family": "amorphous insulators on GaN and silicon carbide", "design": {"channel": "GaN", "host": "Ta", "guest": "Al", "share": 0.1, "nitrogen": 0.1}, "what": "one cell of amorphous Ta₀.₉Al₀.₁O₂.₀₆N₀.₂₃", "formula": "Al3Ta28N7O64", "method": "Quenched from the melt with the learned potential PET-MAD, which also gave the vibrations, and relaxed with its cell in r²SCAN (our DFT code). The gap with vibrations is from one snapshot, so its difference from the gap at rest is noisy. A gap is at Γ. It passes over one filled level for every 20 anions, and up to as many empty ones that are spread over fewer than ten atoms. The optical permittivity is from r²SCAN in VASP.", "check_against_measurements": {"summary": "Barriers for holes were compared with 18 photoemission values from three groups, mostly of simple oxides on GaN. A change of insulator within one group's values was 0.63 eV off, against 1.03 eV for predicting no change, but among the metal oxides alone it was hardly better than predicting no change. Barriers for electrons failed the same check (1.6 eV off, no better than no change), and oxynitrides, the interface's own dipole and the other properties are unchecked.", "properties": {"barrier for holes": {"bar": "missed, with an error in a change of 0.63 eV, where 0.5 was allowed and predicting no change gives 1.03", "least_change_taken_as_resolved": "0.65 eV"}}, "failed": {"barrier for electrons": "an error in a change of 1.63 eV, against a bar of 0.50 and 1.60 for predicting no change"}}, "known_limit": "Against 12 measured cases on GaN and SiC, ten of this method's conduction edges were within about 0.8 eV, as often high as low. MgO's was about 3 eV too low, and that of an oxide of Al and Ti 1.5 eV too high. So a change in the barrier for electrons between insulators was no better than predicting none.", "caveats": ["By our own rule, a cell is partly crystallised if its cations' strongest Bragg peak is over half a perfect crystal's. Glassy ones have 0.15 to 0.4 of it, and some lie between.", "The hybrid's gaps of these glasses can miss those of real films by about 2 eV either way. Silica's is 9.9 eV against a measured 8.9 (Afanas'ev and Stesmans, 2000), and MgO's barriers on GaN are 2.3 eV for holes and 0.1 for electrons, against a measured 1.2 and 2.8 (Supardan and colleagues, 2019)."], "quench_ps": 14.1, "partly_crystallised": false, "density_g_cm3": 6.94, "optical_permittivity_zz": 4.241, "gap_ev": {"r2scan": 3.532, "hse06": 4.424, "dielectric_dependent_pbe0": 5.065, "dielectric_dependent_pbe0_with_vibrations": 4.605}, "cations": {"Al": {"anions_around": 4.0, "median_bond_angstrom": 1.752}, "Ta": {"anions_around": 5.429, "median_bond_angstrom": 1.956}}, "largest_force_left_ev_angstrom": 0.059, "structure_from_learned_potential": {"lattice_angstrom": [[11.461, 0.0, 0.0], [0.0, 11.461, 0.0], [0.0, 0.0, 11.461]], "sites_fractional": [["O", 0.9263, 0.1519, 0.4854], ["Ta", 0.9737, 0.8331, 0.4769], ["Ta", 0.4196, 0.2934, 0.7469], ["Ta", 0.8078, 0.6024, 0.1626], ["O", 0.6733, 0.9536, 0.2622], ["O", 0.8621, 0.7251, 0.4297], ["O", 0.072, 0.0808, 0.9529], ["Ta", 0.4975, 0.0361, 0.2913], ["Ta", 0.6476, 0.7099, 0.9015], ["O", 0.1069, 0.9691, 0.5504], ["O", 0.7394, 0.6249, 0.0134], ["O", 0.7301, 0.7942, 0.7934], ["Ta", 0.4026, 0.8897, 0.8057], ["Ta", 0.906, 0.3113, 0.4166], ["O", 0.1063, 0.813, 0.1112], ["O", 0.3245, 0.6161, 0.9416], ["O", 0.7346, 0.0466, 0.0198], ["O", 0.0663, 0.869, 0.7656], ["Ta", 0.1955, 0.6625, 0.4127], ["O", 0.67, 0.1585, 0.8372], ["Ta", 0.4635, 0.8654, 0.0699], ["Al", 0.2243, 0.1772, 0.2766], ["O", 0.0979, 0.5524, 0.341], ["O", 0.8902, 0.8941, 0.9259], ["N", 0.3231, 0.6315, 0.3143], ["O", 0.52, 0.0356, 0.1107], ["O", 0.2209, 0.3253, 0.2361], ["O", 0.3728, 0.4609, 0.7709], ["O", 0.4643, 0.6622, 0.635], ["Ta", 0.4756, 0.613, 0.2638], ["N", 0.9516, 0.528, 0.1471], ["O", 0.1428, 0.0542, 0.2197], ["Ta", 0.7622, 0.1455, 0.7103], ["N", 0.0889, 0.7304, 0.5593], ["O", 0.4549, 0.1566, 0.6626], ["O", 0.0642, 0.3538, 0.0659], ["O", 0.5259, 0.4527, 0.2375], ["Ta", 0.903, 0.8287, 0.7706], ["O", 0.2337, 0.5403, 0.5315], ["O", 0.6087, 0.251, 0.0915], ["N", 0.5396, 0.6997, 0.3935], ["O", 0.4877, 0.6991, 0.1249], ["Ta", 0.6767, 0.4053, 0.5679], ["O", 0.3608, 0.1153, 0.2776], ["O", 0.9084, 0.463, 0.8998], ["O", 0.8864, 0.0702, 0.7897], ["Ta", 0.1687, 0.4177, 0.6124], ["O", 0.5782, 0.5787, 0.8307], ["O", 0.6137, 0.3681, 0.4296], ["Al", 0.5249, 0.0412, 0.5919], ["O", 0.1957, 0.5697, 0.1257], ["N", 0.4845, 0.9068, 0.667], ["Ta", 0.1126, 0.4461, 0.2045], ["O", 0.7563, 0.417, 0.1346], ["O", 0.4952, 0.984, 0.4511], ["O", 0.1828, 0.1681, 0.4243], ["O", 0.8886, 0.8836, 0.6119], ["O", 0.0954, 0.4769, 0.7422], ["O", 0.7841, 0.2741, 0.3151], ["Ta", 0.9061, 0.3884, 0.0408], ["O", 0.8344, 0.4373, 0.4848], ["O", 0.6562, 0.8064, 0.5414], ["O", 0.5592, 0.3618, 0.6761], ["O", 0.4702, 0.0012, 0.9174], ["O", 0.0879, 0.1687, 0.6992], ["Ta", 0.5734, 0.1373, 0.9808], ["Ta", 0.2013, 0.6952, 0.0223], ["Ta", 0.1851, 0.8305, 0.6499], ["Ta", 0.9027, 0.0631, 0.9654], ["O", 0.3057, 0.8003, 0.5094], ["O", 0.7183, 0.5919, 0.3006], ["Ta", 0.1714, 0.1096, 0.8247], ["O", 0.1089, 0.8041, 0.3442], ["O", 0.9208, 0.9901, 0.1279], ["Ta", 0.6392, 0.3271, 0.2429], ["O", 0.0863, 0.6532, 0.922], ["Ta", 0.7012, 0.6784, 0.4562], ["O", 0.9482, 0.9451, 0.3537], ["O", 0.0028, 0.3448, 0.2964], ["Ta", 0.4745, 0.7871, 0.5355], ["O", 0.4306, 0.8874, 0.2296], ["O", 0.2716, 0.2255, 0.8493], ["Ta", 0.7577, 0.9134, 0.1372], ["N", 0.4895, 0.7705, 0.8922], ["O", 0.5772, 0.1829, 0.2973], ["O", 0.7857, 0.2916, 0.644], ["O", 0.922, 0.6703, 0.7621], ["O", 0.3098, 0.8418, 0.0137], ["O", 0.8765, 0.2247, 0.997], ["Ta", 0.0553, 0.9215, 0.2228], ["O", 0.4796, 0.2465, 0.8974], ["O", 0.2839, 0.3079, 0.6356], ["O", 0.8347, 0.7708, 0.1771], ["Ta", 0.0787, 0.1305, 0.536], ["Ta", 0.4121, 0.6183, 0.8], ["Al", 0.0042, 0.5618, 0.8301], ["N", 0.2955, 0.755, 0.753], ["O", 0.6781, 0.5695, 0.5769], ["O", 0.6433, 0.8374, 0.0401], ["O", 0.6767, 0.0653, 0.6041], ["O", 0.2608, 0.9888, 0.7603], ["O", 0.0551, 0.3304, 0.5316]]}, "structure_after_r2scan": {"lattice_angstrom": [[11.739, 0.103, 0.075], [0.103, 11.15, -0.002], [0.075, -0.002, 11.462]], "sites_fractional": [["O", 0.9252, 0.1514, 0.5017], ["Ta", 0.9728, 0.8349, 0.4817], ["Ta", 0.4173, 0.292, 0.7458], ["Ta", 0.8064, 0.6002, 0.1621], ["O", 0.6691, 0.9559, 0.26], ["O", 0.8638, 0.725, 0.4383], ["O", 0.0684, 0.0792, 0.9534], ["Ta", 0.4942, 0.0357, 0.2884], ["Ta", 0.6466, 0.7073, 0.9012], ["O", 0.1048, 0.9704, 0.56], ["O", 0.7376, 0.6225, 0.0124], ["O", 0.7333, 0.7927, 0.7971], ["Ta", 0.4032, 0.8939, 0.8006], ["Ta", 0.902, 0.3047, 0.4141], ["O", 0.1063, 0.814, 0.1123], ["O", 0.3281, 0.6136, 0.9427], ["O", 0.7355, 0.0495, 0.017], ["O", 0.0639, 0.8682, 0.7705], ["Ta", 0.2004, 0.6665, 0.4111], ["O", 0.6629, 0.1394, 0.8265], ["Ta", 0.4632, 0.8682, 0.0625], ["Al", 0.2219, 0.1739, 0.2796], ["O", 0.1037, 0.5554, 0.3407], ["O", 0.8906, 0.8846, 0.9366], ["N", 0.326, 0.6388, 0.3092], ["O", 0.5183, 0.0406, 0.1077], ["O", 0.2153, 0.3248, 0.2386], ["O", 0.3675, 0.4619, 0.7654], ["O", 0.4624, 0.6578, 0.6319], ["Ta", 0.4765, 0.618, 0.2605], ["N", 0.9524, 0.5314, 0.1461], ["O", 0.1386, 0.0562, 0.2185], ["Ta", 0.7611, 0.1348, 0.7042], ["N", 0.0909, 0.73, 0.5615], ["O", 0.4545, 0.1517, 0.6625], ["O", 0.064, 0.3478, 0.0667], ["O", 0.5301, 0.4547, 0.2364], ["Ta", 0.9028, 0.8312, 0.7765], ["O", 0.2391, 0.5396, 0.526], ["O", 0.6145, 0.2557, 0.0868], ["N", 0.5432, 0.6955, 0.3936], ["O", 0.4927, 0.6969, 0.1168], ["Ta", 0.6735, 0.4058, 0.5711], ["O", 0.3586, 0.116, 0.2773], ["O", 0.9189, 0.4613, 0.8975], ["O", 0.881, 0.0572, 0.7931], ["Ta", 0.172, 0.4172, 0.6088], ["O", 0.5768, 0.5744, 0.8295], ["O", 0.6208, 0.3719, 0.4285], ["Al", 0.5292, 0.0392, 0.5864], ["O", 0.1949, 0.5681, 0.1236], ["N", 0.4853, 0.9043, 0.6627], ["Ta", 0.1089, 0.4477, 0.2057], ["O", 0.7632, 0.4158, 0.1363], ["O", 0.491, 0.9837, 0.448], ["O", 0.1789, 0.1613, 0.426], ["O", 0.8886, 0.8889, 0.6163], ["O", 0.1033, 0.4789, 0.7402], ["O", 0.7844, 0.2651, 0.3149], ["Ta", 0.9125, 0.3872, 0.0393], ["O", 0.8328, 0.4294, 0.49], ["O", 0.6497, 0.8137, 0.5336], ["O", 0.5494, 0.3629, 0.6683], ["O", 0.4663, 0.0042, 0.9172], ["O", 0.0881, 0.175, 0.7088], ["Ta", 0.5759, 0.1402, 0.9778], ["Ta", 0.2037, 0.6954, 0.0202], ["Ta", 0.1813, 0.8295, 0.6546], ["Ta", 0.905, 0.06, 0.9659], ["O", 0.303, 0.8006, 0.5106], ["O", 0.7256, 0.5907, 0.3043], ["Ta", 0.173, 0.1149, 0.8312], ["O", 0.1071, 0.8073, 0.3473], ["O", 0.9159, 0.993, 0.1316], ["Ta", 0.643, 0.3275, 0.2424], ["O", 0.0925, 0.6538, 0.9198], ["Ta", 0.7037, 0.6812, 0.4571], ["O", 0.9476, 0.9492, 0.3586], ["O", 0.9998, 0.3446, 0.2975], ["Ta", 0.4684, 0.7838, 0.5302], ["O", 0.4363, 0.8841, 0.2272], ["O", 0.2754, 0.2284, 0.855], ["Ta", 0.753, 0.9159, 0.1341], ["N", 0.4902, 0.7734, 0.8893], ["O", 0.5736, 0.186, 0.2937], ["O", 0.7747, 0.2932, 0.6604], ["O", 0.9258, 0.6695, 0.7616], ["O", 0.3108, 0.8439, 0.018], ["O", 0.8739, 0.2252, 0.9924], ["Ta", 0.0503, 0.9239, 0.2235], ["O", 0.4837, 0.2521, 0.8947], ["O", 0.2823, 0.3011, 0.6348], ["O", 0.8315, 0.772, 0.1763], ["Ta", 0.0784, 0.1377, 0.5439], ["Ta", 0.4147, 0.6182, 0.801], ["Al", 0.0116, 0.5624, 0.8297], ["N", 0.2975, 0.7578, 0.7561], ["O", 0.6815, 0.5738, 0.5821], ["O", 0.6411, 0.8399, 0.0371], ["O", 0.676, 0.0681, 0.5904], ["O", 0.259, 0.9919, 0.7604], ["O", 0.0577, 0.3319, 0.5312]]}, "run_times": ["r²SCAN and HSE06 on the channel's crystal in our DFT code (4 atoms): 11 s on 16 vCPUs (Intel Xeon).", "melt, quench and vibrations of the glass with PET-MAD, 6 runs (102 atoms): 1,990 to 2,367 s each on 4 vCPUs (AMD EPYC).", "r²SCAN relaxation of the glass in our DFT code, 6 runs (102 atoms): 331 to 698 s each on 16 vCPUs (Intel Xeon).", "levels of the glass in our DFT code, once with HSE06 and twice with dielectric-dependent PBE0, 6 runs (102 atoms): 320 to 874 s each on 16 vCPUs (Intel Xeon).", "melt and quench of the insulator on the channel with PET-MAD, 10 runs (282 atoms): 1,051 to 4,393 s each on 16 vCPUs (AMD EPYC, Intel Xeon).", "r²SCAN relaxation of the stack in our DFT code, 10 runs (372 atoms): 509 to 1,894 s each on 16 vCPUs (Intel Xeon)."]}